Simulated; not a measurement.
{"material": "amorphous As₃₁Si₁₃Se₅₆", "nominal_atomic_percent": {"As": 31.0, "Se": 56.0, "Si": 13.0}, "how_its_cells_were_made": "A learned potential (a NEP) cooled 6 melts of about 100 atoms (starting temperature 1200 K) at 0.7 K/ps, under 0.3 GPa, and another, PET-MAD, annealed them. VASP, in r²SCAN+rVV10 without spin, then relaxed each glass's atoms and volume at 0 K. The melts were cooled under a load, which was chosen to bring six trial glasses near their measured densities. So fast a quench leaves more disorder than a real glass has, and the composition may really crystallise or unmix.", "cell": "Number 1 of 6. One cell's values scatter about the glass's.", "atoms_in_the_cell": {"As": 30, "Se": 55, "Si": 13}, "structure": {"method": "A learned potential's quench, last relaxed in r²SCAN+rVV10 by our DFT code.", "cubic_cell_side_angstrom": 14.26, "positions_angstrom": {"As": [[10.07, 12.06, 12.42], [5.46, 2.81, 7.61], [7.43, 9.38, 11.68], [2.08, 0.19, 13.82], [4.3, 9.33, 0.62], [11.45, 12.71, 8.52], [13.41, 2.61, 8.9], [3.97, 13.43, 11.05], [6.43, 11.58, 9.72], [9.77, 2.36, 3.75], [13.49, 13.56, 1.18], [12.7, 4.72, 9.99], [9.92, 4.89, 3.92], [6.73, 3.68, 2.49], [0.43, 6.34, 5.36], [8.72, 4.62, 6.11], [10.31, 4.19, 9.4], [6.07, 5.59, 9.92], [13.27, 9.08, 3.94], [13.08, 12.21, 6.67], [9.31, 13.67, 10.59], [12.71, 0.09, 10.15], [6.96, 12.38, 12.29], [5.06, 2.46, 10.05], [7.02, 9.06, 9.17], [3.13, 2.54, 6.88], [2.02, 4.24, 8.25], [13.66, 11.74, 13.73], [13.37, 6.09, 1.96], [12.67, 7.73, 5.96]], "Se": [[4.08, 11.36, 9.78], [8.07, 2.37, 5.51], [2.32, 4.19, 1.64], [1.64, 13.53, 11.62], [7.19, 3.43, 10.48], [11.37, 7.06, 12.81], [14.24, 3.72, 6.93], [13.01, 3.68, 12.15], [10.28, 0.14, 7.26], [12.38, 12.11, 11.64], [14.15, 1.16, 14.08], [9.53, 10.83, 7.22], [10.79, 11.25, 3.94], [0.75, 6.75, 12.23], [10.94, 4.46, 7.1], [7.44, 0.4, 11.78], [3.74, 13.83, 5.59], [11.14, 13.97, 1.13], [8.4, 11.64, 1.43], [11.84, 4.3, 1.27], [5.91, 4.05, 0.22], [9.36, 4.17, 12.83], [6.67, 13.27, 8.06], [1.45, 7.52, 8.47], [5.58, 5.21, 7.58], [4.23, 1.3, 2.25], [1.39, 10.02, 11.26], [0.79, 1.48, 3.78], [13.62, 4.73, 3.93], [4.91, 11.64, 2.68], [1.31, 11.99, 3.9], [7.72, 13.25, 4.76], [0.52, 10.83, 7.68], [1.36, 2.55, 9.87], [4.77, 12.47, 13.14], [3.97, 4.52, 10.68], [12.57, 8.47, 9.64], [3.45, 3.97, 4.96], [4.79, 7.88, 2.5], [8.11, 5.66, 2.59], [9.25, 6.41, 9.72], [4.14, 9.97, 5.67], [0.18, 14.18, 6.9], [9.69, 10.01, 11.15], [7.55, 7.32, 12.9], [1.86, 9.64, 0.63], [4.12, 7.73, 13.07], [12.08, 10.36, 0.58], [8.44, 2.09, 1.83], [10.86, 1.15, 11.17], [3.23, 2.11, 12.94], [4.91, 8.23, 9.12], [7.62, 9.36, 4.35], [1.11, 7.9, 3.61], [11.71, 7.7, 2.67]], "Si": [[10.66, 11.82, 1.72], [3.52, 11.82, 4.51], [2.67, 2.65, 3.28], [0.42, 8.13, 10.42], [9.36, 6.3, 12.0], [8.51, 11.38, 3.73], [5.42, 9.68, 3.78], [1.52, 13.98, 5.05], [2.02, 8.55, 12.88], [3.98, 2.94, 0.67], [11.48, 4.84, 13.36], [8.64, 12.79, 6.86], [13.87, 8.73, 7.75]]}}, "density": {"method": "The volume that VASP's r²SCAN+rVV10 gave after the learned potential's quench.", "known_error": "It was about 4% under the measured density in 32 chalcogenide glasses and films.", "g_per_cm3": 3.98}, "thermal_conductivity": {"method": "Calculated by the harmonic theory of Allen and Feldman, in r²SCAN+rVV10 without spin, by our plane-wave PAW DFT code. That relaxed the cell's atoms again at its volume, to 0.003 eV/Å, and found its force constants by perturbation theory, at 300 eV and Γ. They were interpolated to 4×4×4 wavevectors, with the long-ranged forces of the Born charges. A mode's diffusivity sums its couplings to the others by the heat flux, and we gave that sum's delta function a Gaussian's standard deviation of 0.44 meV, which is four spacings of the lower half of the modes. The modes have Bose–Einstein statistics, and the structure is frozen at every temperature. Anharmonicity, the long free paths of sound waves, any electrons' heat and a film's interfaces are left out.", "known_error": "It usually reads low, and it failed its check on changes. For about 35 chalcogenide glasses and films at room temperature, it gave a median of about 0.75 of the measured value, and 0.6 to 1.15 for eight in ten. Most bulk selenides read about 0.7, as did Ge₂Sb₂Te₅, the best-measured film, while one laboratory's films and two Te-rich glasses mostly read high. It followed the changes among bulk Ge–Ga–Se glasses, but among like tellurides it did worse than assuming none. Other temperatures are unchecked, and many such glasses soften or crystallise below 600 K.", "at_300_k_w_per_m_k": 0.146, "along_x_y_and_z_at_300_k_w_per_m_k": [0.166, 0.109, 0.162], "by_temperature_w_per_m_k": {"100 K": 0.131, "150 K": 0.139, "200 K": 0.143, "250 K": 0.145, "300 K": 0.146, "400 K": 0.147, "500 K": 0.147, "600 K": 0.148}}, "dielectric_response": {"method": "Perturbation theory in r²SCAN+rVV10 by our DFT code, on one shifted k-point, with the ions' part from the harmonic modes at Γ. One soft mode can dominate that part in a cell.", "known_error": "These weren't checked against measurements, and defect levels in a quenched cell's gap can inflate them. In 99 chalcogenide cells the electronic constant was a median 6% above that of a method in VASP, and the static one 9%. In this cell, the program warned that the k-points may be too few for this response.", "electronic_dielectric_constant": 7.08, "static_dielectric_constant": 11.2, "mean_born_charges_e": {"As": 1.16, "Se": -1.19, "Si": 2.37}}, "run_times": ["r²SCAN+rVV10 relaxation, perturbation theory with a field and Allen–Feldman sums in our DFT code (98 atoms): 1,012 s on 16 vCPUs (AMD EPYC)."]}